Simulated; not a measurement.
{"material": "La₄Rh₃ on In₂AsP(110)", "family": "metallic compounds on III–V and II–VI semiconductors", "design": {"semiconductor": "In2AsP", "face": "(110)", "contact": "La4Rh3"}, "name": "La₄Rh₃ on In₂AsP(110)", "semiconductor": "In2AsP", "semiconductor_face": "(110)", "contact": "La4Rh3", "contact_structure": "relaxed from COD 1541074", "contact_space_group": "I-43d", "spin": "none, so any magnetic order is left out", "terminating_element": null, "segregated_element": null, "method": "Periodic cells of alternating semiconductor and contact, each with two interfaces and its own orientation of the contact, which takes the strain. The learned potential PET-MAD chose each cell's endings and arrangement. Our DFT code then relaxed all but the semiconductor's middle in r²SCAN (PAW, 480 eV). A barrier joins r²SCAN's Fermi level to the bulk's HSE06 band edges through the electrostatic potential in that middle, with spin–orbit coupling in the valence edge. It and the interface energy are means of the cell's two interfaces. The interface energy is against the bulk semiconductor and the strained contact, whose strain energy is the learned potential's, at the chemical potentials given, which are in the middle of any range that is left free, and against the pure element for any added atoms. That with no reservoir has each cell at the potentials that favour it least, of those that the two crystals allow with the difference between the two mixed elements held as given. A relaxation has settled once its forces are under 0.12 eV/Å and the next step promises under 0.03 eV, or once they are under 0.35 eV/Å and two steps have gained under 0.03 eV.", "check_against_measurements": {"summary": "This method failed its comparison with measurements on such contacts. Against 47 published barriers of cleanly laid contacts on III–V crystals, nearly all pure metals and two on an antimony-covered face, it was 0.30 eV off (root mean square), and 0.19 eV too low on average. The difference between two contacts on one crystal was 0.22 eV off, which is worse than the 0.17 eV of predicting none, though the difference between two semiconductors under one metal did beat that. These compounds, the ordered alloys and interface energies are unchecked. So these values are this method's, and aren't known to be a real contact's.", "properties": {}}, "notes": ["arsenic's chemical potential is against its layers as r²SCAN relaxed them, which lie much further apart than in grey arsenic", "every interface is clean and at 0 K; the search lets the outer 3 to 4 Å of each crystal mix, which for a reactive metal can take up most or all of the contact, as that may be only 11 Å thick", "the search is short and can miss the lowest arrangement, and the barriers have no image lowering or band bending", "the k-mesh is shifted to leave out the zone's centre, so states at a band's very edge aren't sampled; a negative barrier means that the Fermi level lies in the band, and its size is rough", "VASP supplied the band edges' small steps from the k-mesh to the true extrema, and the spin–orbit shift", "the two mixed elements' chemical potentials differ as the energies of formation of InAs and InP do, or as nearly as the contact allows", "In₂AsP is an ordered crystal, which stands for the alloy with equal parts"], "caution": "Some of these results are doubtful; see the notes after them.", "electron_barrier_eV": 0.06, "hole_barrier_eV": 0.7, "hse06_band_gap_eV": 0.75, "interface_energy_J_per_m2": -1.64, "interface_energy_with_no_reservoir_J_per_m2": -0.91, "values_are": "means over the cells", "cells_without_a_result": 0, "barrier_standard_error_eV": 0.15, "barrier_standard_error_is": "from the difference between a cell's two interfaces", "chemical_potentials_against_the_elements_eV": {"In": -0.37, "As": -0.39, "P": -0.37, "La": -0.65, "Rh": -0.87}, "cells": [{"contact_face": "(110)", "contact_strains_percent": [-5.5, -5.6], "area_angstrom2": 51.0, "formula": "As15In27La18P14Rh9", "electron_barrier_eV": 0.06, "hole_barrier_eV": 0.7, "interface_energy_J_per_m2": -1.64, "rough_electron_barriers_at_the_semiconductors_upper_and_lower_faces_from_the_field_in_its_middle_eV": [0.2, -0.09], "k_mesh": [4, 4, 1], "largest_force_eV_per_angstrom": 0.116, "relaxation_settled": true, "thickest_mixed_layer_angstrom": 6.0, "contact_atoms": 27, "contact_atoms_over_3.6_angstrom_from_the_semiconductors": 5, "structure_from_the_learned_potential": {"lattice_angstrom": [[4.248, 6.001, 0.0], [-4.248, 6.001, 0.0], [-1.177, -3.831, 43.811]], "species": ["Rh", "Rh", "As", "La", "Rh", "La", "La", "In", "As", "As", "In", "La", "In", "La", "P", "P", "In", "As", "In", "In", "As", "In", "P", "P", "In", "As", "As", "In", "In", "In", "P", "In", "P", "As", "As", "In", "In", "In", "P", "In", "P", "As", "As", "In", "In", "In", "P", "In", "P", "In", "In", "As", "As", "P", "In", "P", "In", "In", "In", "La", "La", "As", "P", "As", "La", "La", "La", "In", "P", "Rh", "Rh", "Rh", "La", "La", "La", "La", "Rh", "Rh", "Rh", "La", "La", "La", "La"], "cartesian_positions_angstrom": [[-2.032, 5.594, -19.034], [-0.444, 2.851, -19.012], [1.81, 4.056, -18.491], [1.504, 8.933, -17.594], [-0.883, 8.12, -17.672], [0.796, 1.307, -16.923], [-0.187, 5.364, -16.696], [-1.238, 10.098, -15.793], [2.358, 6.704, -15.45], [-2.781, 4.805, -14.937], [-1.058, 2.99, -14.014], [-0.022, 7.839, -13.869], [1.575, 3.616, -13.215], [4.121, 6.014, -12.546], [2.014, 7.897, -11.813], [-1.917, 7.388, -11.714], [0.349, 5.74, -11.509], [-0.067, 10.662, -9.754], [2.033, 9.117, -9.526], [-1.959, 8.844, -9.512], [0.099, 4.374, -9.362], [4.215, 6.019, -7.487], [2.129, 7.551, -7.471], [-2.116, 7.44, -7.397], [0.041, 6.088, -7.367], [0.0, 10.502, -5.309], [0.0, 4.501, -5.309], [-2.124, 8.954, -5.309], [2.124, 8.954, -5.309], [0.0, 0.047, -3.186], [-2.124, 7.501, -3.186], [0.0, 6.048, -3.186], [2.124, 7.501, -3.186], [0.0, 10.502, -1.062], [0.0, 4.501, -1.062], [-2.124, 8.954, -1.062], [2.124, 8.954, -1.062], [0.0, 0.047, 1.062], [-2.124, 7.501, 1.062], [0.0, 6.048, 1.062], [2.124, 7.501, 1.062], [0.0, 10.502, 3.186], [0.0, 4.501, 3.186], [-2.124, 8.954, 3.186], [2.124, 8.954, 3.186], [0.0, 0.047, 5.309], [-2.124, 7.501, 5.309], [0.0, 6.048, 5.309], [2.124, 7.501, 5.309], [2.128, 8.981, 7.402], [-2.132, 8.943, 7.421], [0.013, 4.505, 7.436], [-0.016, 10.499, 7.47], [2.107, 7.603, 9.53], [0.034, 6.064, 9.547], [-2.126, 7.524, 9.547], [4.184, 6.069, 9.584], [0.562, 4.38, 11.86], [-0.848, 10.792, 12.227], [-2.123, 6.814, 12.261], [2.205, 8.332, 12.352], [-0.347, 8.617, 13.774], [-1.042, 4.663, 13.961], [-0.323, 0.771, 14.175], [1.223, 3.236, 15.267], [0.904, 10.549, 15.817], [-0.025, 6.603, 16.045], [-0.992, 1.406, 16.85], [-1.117, 8.994, 17.556], [-2.485, 6.888, 17.588], [1.657, 5.328, 17.795], [-1.232, 4.142, 17.739], [-0.381, 11.342, 19.363], [-1.092, 6.343, 19.751], [0.873, 3.133, 19.537], [1.63, 8.534, 19.473], [-0.882, 9.012, 21.205], [-4.608, 7.304, 21.302], [-0.912, 4.408, 21.676], [1.659, 5.672, 22.398], [-3.446, 4.437, 22.932], [-1.316, 7.618, 23.516], [-0.548, 2.553, 23.662]]}, "structure_relaxed_in_r2scan": {"lattice_angstrom": [[4.248, 6.001, 0.0], [-4.248, 6.001, 0.0], [-1.137, -3.884, 43.951]], "species": ["Rh", "Rh", "As", "La", "Rh", "La", "La", "In", "As", "As", "In", "La", "In", "La", "P", "P", "In", "As", "In", "In", "As", "In", "P", "P", "In", "As", "As", "In", "In", "In", "P", "In", "P", "As", "As", "In", "In", "In", "P", "In", "P", "As", "As", "In", "In", "In", "P", "In", "P", "In", "In", "As", "As", "P", "In", "P", "In", "In", "In", "La", "La", "As", "P", "As", "La", "La", "La", "In", "P", "Rh", "Rh", "Rh", "La", "La", "La", "La", "Rh", "Rh", "Rh", "La", "La", "La", "La"], "cartesian_positions_angstrom": [[-2.073, 5.558, -19.158], [-0.412, 2.887, -19.079], [1.844, 4.108, -18.522], [1.508, 8.93, -17.636], [-0.934, 8.043, -17.752], [0.727, 1.212, -17.092], [-0.203, 5.387, -16.701], [-1.301, 9.995, -15.889], [2.344, 6.715, -15.4], [-2.825, 4.783, -14.954], [-1.028, 3.028, -13.973], [-0.004, 7.91, -13.8], [1.601, 3.756, -13.186], [4.141, 6.038, -12.515], [2.036, 7.922, -11.78], [-1.9, 7.342, -11.656], [0.257, 5.761, -11.48], [-0.054, 10.648, -9.755], [2.06, 9.112, -9.505], [-1.944, 8.825, -9.501], [0.124, 4.359, -9.337], [4.223, 6.004, -7.496], [2.139, 7.543, -7.451], [-2.109, 7.43, -7.382], [0.054, 6.078, -7.364], [0.0, 10.502, -5.309], [0.0, 4.501, -5.309], [-2.124, 8.954, -5.309], [2.124, 8.954, -5.309], [0.0, 0.047, -3.186], [-2.124, 7.501, -3.186], [0.0, 6.048, -3.186], [2.124, 7.501, -3.186], [0.0, 10.502, -1.062], [0.0, 4.501, -1.062], [-2.124, 8.954, -1.062], [2.124, 8.954, -1.062], [0.0, 0.047, 1.062], [-2.124, 7.501, 1.062], [0.0, 6.048, 1.062], [2.124, 7.501, 1.062], [0.0, 10.502, 3.186], [0.0, 4.501, 3.186], [-2.124, 8.954, 3.186], [2.124, 8.954, 3.186], [0.0, 0.047, 5.309], [-2.124, 7.501, 5.309], [0.0, 6.048, 5.309], [2.124, 7.501, 5.309], [2.138, 8.967, 7.413], [-2.141, 8.948, 7.413], [0.003, 4.511, 7.428], [-0.011, 10.49, 7.444], [2.091, 7.575, 9.522], [-0.001, 6.033, 9.584], [-2.137, 7.554, 9.545], [4.189, 6.072, 9.55], [0.585, 4.339, 11.86], [-0.872, 10.851, 12.239], [-2.164, 6.853, 12.271], [2.216, 8.425, 12.311], [-0.342, 8.669, 13.772], [-1.023, 4.761, 13.982], [-0.384, 0.833, 14.17], [1.211, 3.301, 15.224], [0.888, 10.616, 15.781], [0.055, 6.692, 16.043], [-0.913, 1.41, 16.881], [-1.089, 9.07, 17.524], [-2.452, 6.933, 17.643], [1.673, 5.421, 17.805], [-1.213, 4.048, 17.76], [-0.377, 11.378, 19.429], [-1.1, 6.277, 19.756], [0.928, 3.109, 19.519], [1.603, 8.5, 19.462], [-0.88, 8.99, 21.176], [-4.519, 7.297, 21.414], [-0.932, 4.295, 21.672], [1.592, 5.663, 22.456], [-3.441, 4.384, 22.994], [-1.416, 7.557, 23.464], [-0.553, 2.475, 23.817]]}}], "notes_on_the_results": {"notes": ["at electron barriers under 0.10 eV the Fermi level is inside r²SCAN's own conduction band, whose electrons may hold the barrier up", "in its cell the two crystals have mixed, so the interface isn't abrupt: the barrier there is that of the mixed layer found, and not of the contact's own crystal and face, and the interface energy includes the heat of that reaction, as far as this thin cell and short search let it go", "the search could add or remove atoms at the chemical potentials given, as if from a reservoir, and the interface energy includes what that gained; had the two crystals been their only source, with pure elements left over or the alloy's proportions shifted, the same cells would give −0.91 J/m², or less if those elements reacted in turn", "in cell 1 the thin contact has sheared, changed its structure or lost its order, as most atoms in its middle have left its crystal's sites, and the interface energy includes what that gained"]}, "run_times": ["structure search with the learned potential PET-MAD (83 atoms): 491 s on 16 vCPUs (AMD EPYC).", "r²SCAN relaxation in our DFT code (83 atoms): 77 s on 16 vCPUs (AMD EPYC).", "r²SCAN single point in our DFT code (83 atoms): 330 s on 16 vCPUs (AMD EPYC)."]}